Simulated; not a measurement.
{"formula": "AlCr2VS6", "space_group": "R3", "property": "Bader charges", "method": {"name": "r²SCAN, with Bader's analysis of the density", "program": "our DFT code", "known_error": "In our tests on over 100 crystals, our DFT code's and VASP's mean charges of an element differed by 0.01 e in the median, and by about 0.3 e at most, in perchlorates, where our DFT code's match a calculation with all the electrons."}, "notes": ["A Bader charge is not an oxidation state: in a salt it's usually smaller, and in an alloy it also counts how the atoms share the space.", "Our own script averages the atoms' charges, and gives any maximum of the density on a bond between two like atoms of a non-metal or metalloid to those atoms.", "The remaining notes are on the crystal's structure and ground state.", "r²SCAN can choose the wrong magnetic order, or give one to a crystal that really has none."], "caution": "The crystal's structure or ground state is in some doubt; see the notes after the results.", "structure": {"cell": {"a": 6.058, "c": 16.298}, "sites": [["Al", "3a", 0, 0, 0], ["Cr", "3a", 0, 0, 0.1912], ["Cr", "3a", 0, 0, 0.6919], ["V", "3a", 0, 0, 0.5028], ["S", "9b", 0.0008, 0.6916, 0.0952], ["S", "9b", 0.0215, 0.3548, 0.2632]], "relaxed_in": "r²SCAN", "starting_structure": "a calculated one from the Alexandria database"}, "values": {"mean_charges_e": {"Al": 2.37, "Cr": 1.41, "V": 1.56, "S": -1.12}, "mean_basin_volumes_Å3": {"Al": 4.6, "Cr": 9.8, "V": 9.6, "S": 23.1}}, "ground_state": {"method": "r²SCAN", "program": "our DFT code", "energy_above_hull_meV_per_atom": 49, "magnetic_order": "ferromagnetic"}, "notes_on_the_results": {"notes": ["The remaining notes are on the crystal's structure and ground state.", "Without a U, the gap in r²SCAN of a compound with moments on an open d shell can be several times too narrow."]}, "run_times": {"this_property": ["Our DFT code, r²SCAN single point with Bader charges (10 atoms, 6×6×6 k-mesh, spin-polarised): 66 s on 4 vCPUs (AMD EPYC)."]}}